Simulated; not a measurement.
{"step": "HCOOH* → HCO* + OH*", "covered_by": "N(CH3)2*, 5 in the cell, or 4.5 a nm²", "face": "Mo(110)", "about": "Part of a network of reactions for the thermal atomic layer deposition of Mo on itself. The slab was cut from the crystal at rev-vdW-DF2's lattice (a = 3.149 Å), and is 6.7 Å thick, with its lowest 50% of atoms held. In rev-vdW-DF2's tests of this slab with Cl, CO and an adatom, a finer k-mesh than the energies' moved an energy of adsorption by up to 0.03 eV (1.5%), a wider cell (where the site was the same) by 0.02 eV (0.8%), and more held layers by 0.02 eV (0.9%), where the percentages are of those energies' mean size. ", "method": "Plane-wave PAW DFT in our DFT code. rev-vdW-DF2 made the structures and vibrations, from starts that learned potentials proposed, and r²SCAN+rVV10, optB88-vdW and RPBE are single points on those structures. optB88-vdW is close kin to rev-vdW-DF2, so their agreement shows little. RPBE has no dispersion, so it binds large fragments too weakly, to the slab and to each other. A star marks what is adsorbed. Energies are electronic, with no zero-point energy unless they say so. PET-MAD ran with D3 dispersion. The slab is Mo64, with its lowest 32 atoms held, in a cell of 1.12 nm² by 22.5 Å, with a dipole correction. Its k-mesh is 2×2 shifted for structures and 3×3 for energies, which are extrapolated from a Gaussian smearing of 0.2 eV. Each energy had a search for lower electronic states. rev-vdW-DF2's also tested for a magnet, and the other methods have spin only where it found one. In a bond or a structure the slab's atoms are marked (s) and the layer's (l), and z is from the slab's highest atom under the layer alone. Atoms count as bonded within 1.22 times the sum of their covalent radii plus 0.1 Å, and hollows of different stacking aren't told apart. Wavenumbers are with the slab held still, so by the reduced mass the stretch of a bond to one of its atoms is too low, by up to about half where that atom is much the lighter. The layer is held still too, so the stretch of a heavy atom's bond to one of its light atoms can be several times too low. The layer's copies are spectators, and whatever the equation names is added to them. Every structure has that same count, which stay whole on the slab but are arranged anew, and its energy is taken against the layer alone, as its own search arranged it, which needn't be the lowest way. What is added can squeeze the spectators into the rest of a small cell, which can cost more than on a wide face at this coverage. Only a metal atom that is added, bare or in a complex, may bond to spectators, and not if one of its ligands is their like. Any other bond to one counts as another species, and so as another step. Whether such a layer would form, or last at a process's temperature, isn't tested here. Each reactant and product is at its lowest found, in a cell of its own with the whole layer.", "the_layer_alone_in_rev-vdW-DF2": {"copies_by_their_bonds": {"N to 2 Mo": 3, "H to 1 Mo; N to 2 Mo": 2}}, "search": "The learned potential PET-MAD began 18 scans and 40 guesses with the bonds half made, tried tops in 64 further arrangements of the spectators, and refined the lowest. DFT tried 2 of its lowest paths, and a lower one may exist. Moves between sites, of the spectators too, are taken to be faster than the step.", "known_errors": ["Against 15 barriers of small molecules on Ru, Rh, Ir and NiAl, derived from measurements (three are those of functionals that match molecular beams, one of them RPBE), the mean absolute error was 0.41 eV (46% of the mean size) in rev-vdW-DF2, 0.50 (55%) in r²SCAN+rVV10, 0.35 (39%) in optB88-vdW and 0.16 (18%) in RPBE. On average rev-vdW-DF2 put the 7 from the gas 0.56 eV (77%) too low, the 5 splittings on the surface 0.29 eV (31%) too low and the 3 recombinations 0.28 eV (22%) too high. In rev-vdW-DF2, 29 differences between them of over 0.2 eV (0.87 on average) were 58% off, and 86% had the right sign. So rev-vdW-DF2 missed our pass mark (0.2 eV and 25%, with differences under 50% off and 85% right in sign). RPBE met it. Trends between faces are barely tested. No measured case had a halogen, a precursor or a large ligand, or was on Mo or a silicide.", "That check is of clean faces. Among spectators only two values were checked, water's binding among O on Ru and CO's barrier to burning among O on Rh (with 0.44 of a layer, against the measured 0.5), and the mean absolute error was 0.18 eV (20% of the mean size) in rev-vdW-DF2, 0.33 (37%) in r²SCAN+rVV10, 0.18 (21%) in optB88-vdW and 0.27 (30%) in RPBE. These are too few for a pass.", "A lower arrangement may exist. A fragment that is no step's reactant has seldom had such a start.", "Of 161 random states and tops on covered faces, a search twice as long from another seed found one lower by over 0.1 eV for 29 (18%), by 1.12 eV at most, and only a higher one for 25. It found one for 1 of the 2 that had none.", "In 14 random cases with no spin in the narrower cells, VASP's r²SCAN+rVV10 gave the saddles' heights over their two ends within 0.008 eV of this program's on average (1.0% of their mean size), and 0.04 eV at worst."], "outcome": "The top is a saddle that was converged on DFT's forces, with a negative curvature along its mode. DFT relaxations from its two sides gave the structures before and after it. Those could stop at 0.05 eV/Å, so either may be a shelf and no true minimum.", "top_above_the_reactants_eV": {"covered": {"rev-vdW-DF2": 0.47, "r²SCAN+rVV10": 0.46, "optB88-vdW": 0.49, "RPBE": 0.7, "range": "0.24 eV, 45% of their mean size (0.03 eV without RPBE)"}, "clean": {"rev-vdW-DF2": 0.25, "r²SCAN+rVV10": 0.28, "optB88-vdW": 0.22, "RPBE": 0.21}}, "top_above_the_free_molecule_eV": {"covered": {"rev-vdW-DF2": -0.49, "r²SCAN+rVV10": -0.74, "optB88-vdW": -0.59, "RPBE": 1.04, "range": "1.78 eV, 249% of their mean size (0.25 eV without RPBE)", "signs": "differ, but only by RPBE's"}, "clean": {"rev-vdW-DF2": -1.44, "r²SCAN+rVV10": -1.65, "optB88-vdW": -1.5, "RPBE": -0.46}}, "top_above_the_products_eV": {"covered": {"rev-vdW-DF2": 1.87, "r²SCAN+rVV10": 2.12, "optB88-vdW": 1.77, "RPBE": 1.79, "range": "0.35 eV, 19% of their mean size (0.35 eV without RPBE)"}, "clean": {"rev-vdW-DF2": 1.75, "r²SCAN+rVV10": 1.91, "optB88-vdW": 1.72, "RPBE": 1.6}}, "reaction_energy_eV": {"covered": {"rev-vdW-DF2": -1.4, "r²SCAN+rVV10": -1.66, "optB88-vdW": -1.28, "RPBE": -1.09, "range": "0.57 eV, 42% of their mean size (0.38 eV without RPBE)", "signs": "agree"}, "clean": {"rev-vdW-DF2": -1.5, "r²SCAN+rVV10": -1.63, "optB88-vdW": -1.49, "RPBE": -1.39}}, "rise_of_the_top_from_the_clean_face_eV": {"rev-vdW-DF2": 0.95, "r²SCAN+rVV10": 0.91, "optB88-vdW": 0.91, "RPBE": 1.49, "range": "0.58 eV, 54% of their mean size (0.04 eV without RPBE)", "signs": "agree"}, "rates": {"about": "By transition-state theory, at kT/h over the highest in free energy of the top and the two sides, with no tunnelling, diffusion or count of equivalent paths. Where two fragments meet, a constant is per site, and is to be multiplied by both coverages. The adsorbate's atoms vibrate harmonically on a rigid slab, with imaginary modes and those under 50 cm⁻¹ raised to that, which understates the entropy of what is loosely bound. They leave out the layer's own vibrations and the entropy of its arrangements.", "°C": [200, 300, 400], "forward": {"rev-vdW-DF2_zero_point_change_to_the_top_eV": -0.05, "rev-vdW-DF2_prefactor_over_the_top_at_300_°C_per_s": "3.6e+12", "log10_rate_constant_per_s": {"rev-vdW-DF2": [8.0, 8.8, 9.4], "r²SCAN+rVV10": [8.2, 9.0, 9.5], "optB88-vdW": [7.9, 8.7, 9.3], "RPBE": [5.6, 6.9, 7.7], "range": [2.6, 2.1, 1.8], "range_without_RPBE": [0.3, 0.3, 0.2]}}, "backward": {"rev-vdW-DF2_zero_point_change_to_the_top_eV": 0.01, "rev-vdW-DF2_prefactor_over_the_top_at_300_°C_per_s": "6.5e+12", "log10_rate_constant_per_s": {"rev-vdW-DF2": [-7.2, -3.7, -1.3], "r²SCAN+rVV10": [-9.9, -5.9, -3.1], "optB88-vdW": [-6.1, -2.8, -0.5], "RPBE": [-6.4, -3.0, -0.7], "range": [3.8, 3.1, 2.6], "range_without_RPBE": [3.8, 3.1, 2.6]}}, "from_the_gas": {"about": "Of an ideal gas that is trapped at every collision, and then either leaves or takes this step, on 15 sites a nm². It assumes a free way to where the path begins, which may be a ready hole in the layer, so the real chance may be orders of magnitude lower.", "collisions_per_site_and_s_at_10_Pa": [12000.0, 11000.0, 10000.0], "log10_chance_per_collision_if_the_way_in_is_free": {"rev-vdW-DF2": [-0.1, -0.5, -1.0], "r²SCAN+rVV10": [0.0, 0.0, 0.0], "optB88-vdW": [0.0, -0.1, -0.4], "RPBE": [-15.7, -13.8, -12.3], "range": [15.7, 13.8, 12.3], "range_without_RPBE": [0.1, 0.5, 1.0]}}}, "in_rev-vdW-DF2": {"apart": {"HCOOH*": "O to 3 Mo; C to 1 Mo", "HCO*": "C to 3 Mo; O to 3 Mo", "OH*": "O to 3 Mo"}, "along_the_path": {"before": {"eV_against_the_top_on_the_structures_mesh": -0.44, "parting_C2–O4_Å": 1.4, "bonded": "O to 2 Mo; C to 2 Mo"}, "top": {"eV_against_the_top_on_the_structures_mesh": 0.0, "parting_C2–O4_Å": 1.64, "bonded": "O to 2 Mo; C to 2 Mo; O to 1 Mo"}, "after": {"eV_against_the_top_on_the_structures_mesh": -1.54, "parting_C2–O4_Å": 2.81, "bonded": "O to 2 Mo (×2); C to 3 Mo"}}, "at_the_top": {"bonds_to_the_slab_Å": {"O1–Mo(s)": [2.17, 2.2], "C2–Mo(s)": [2.27, 2.35], "O4–Mo(s)": [2.37]}, "own_bonds_Å": {"O1–C2": 1.39, "C2–H3": 1.11, "C2–O4": 1.64, "O4–H5": 0.98}, "bader_charge_e": -1.17, "bader_charges_e": {"O1": -1.1, "C2": 0.41, "H3": 0.02, "O4": -1.01, "H5": 0.53}, "work_function_eV": {"the_layer_alone": 3.08, "with_it": 3.0}, "wavenumbers_cm-1": "224i 149 212 218 346 357 408 502 601 921 1040 1122 1178 2827 3485", "to_the_nearest_spectators_Å": ["H3–H(l) 2.28", "O4–H(l) 2.34", "O4–H(l) 2.39"], "structure_Å": "O1 0.00 0.00 1.47; C2 -0.74 -1.17 1.52; H3 -0.62 -1.70 2.49; O4 -2.24 -0.54 1.70; H5 -2.12 0.18 2.36; Mo(s) -1.24 0.24 -0.30; Mo(s) 1.51 0.10 -0.13; Mo(s) -0.35 -2.43 -0.32; H(l) 1.02 -3.23 2.13; H(l) -4.07 -0.80 3.13; H(l) -3.35 -2.66 1.70"}}, "notes": ["In RPBE the reactant lies above the free molecule at this structure, so barriers and rates from that state mean little there."], "doubts": ["The barrier to getting through the layer from the gas has no estimate here, and may be what limits this step."], "run_times": ["a search for a fragment's layers with the learned potential PET-MAD (136 atoms): 2,316 s on 16 vCPUs (AMD EPYC).", "anneals by molecular dynamics, and relaxations with a learned potential, and not DFT (109 atoms): 113 s on one shared H100.", "relaxations with a learned potential, and not DFT (109 atoms): 2 s on one shared H100.", "rev-vdW-DF2 relaxation of a slab in our DFT code, 5 runs (109 atoms): 70 to 183 s each on 16 vCPUs (AMD EPYC).", "rev-vdW-DF2 single point on a slab in our DFT code, with a search for lower electronic states, 4 runs (109 to 114 atoms): 26 to 748 s each on 16 vCPUs (AMD EPYC, Intel Xeon).", "a search for a fragment's poses with the learned potential PET-MAD (69 atoms): 295 s on 16 vCPUs (AMD EPYC).", "a search for a step's saddles with the learned potential PET-MAD, 2 runs (69 to 114 atoms): 391 to 1,776 s each on 16 vCPUs (AMD EPYC).", "a search for a fragment's poses among spectators with the learned potential PET-MAD (114 atoms): 765 s on 16 vCPUs (Intel Xeon).", "rev-vdW-DF2 search for a saddle and its ends in our DFT code, with the learned potential PET-MAD choosing the steps (114 atoms): 859 s on 16 vCPUs (AMD EPYC).", "r²SCAN+rVV10 single point on a slab in our DFT code, with a search for lower electronic states, 2 runs (109 to 114 atoms): 159 to 202 s each on 16 vCPUs (AMD EPYC, Intel Xeon).", "optB88-vdW single point on a slab in our DFT code, with a search for lower electronic states, 2 runs (109 to 114 atoms): 46 to 49 s each on 16 vCPUs (AMD EPYC).", "RPBE single point on a slab in our DFT code, with a search for lower electronic states, 2 runs (109 to 114 atoms): 58 to 100 s each on 16 vCPUs (AMD EPYC, Intel Xeon).", "rev-vdW-DF2 force constants of an adsorbate by finite differences in our DFT code (114 atoms): 553 s on 16 vCPUs (Intel Xeon)."]}